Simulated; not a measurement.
{"subject": "Diffusion of one Mn adatom on W(110) under 3% of biaxial tension", "series": ["Adatoms on W(110) under 3% of biaxial tension, in which the adatom changes", "Mn adatoms on W(110), under strain, in which the biaxial strain changes"], "substrate": "The cell has W₆₄ and one adatom, in 11.28 × 11.28 Å at 109°, and is 22.2 Å high. It was cut from the bcc crystal (a = 3.162 Å in r²SCAN+rVV10), with close-packed rows along x, and its lowest 32 atoms are held. The clean slab was relaxed in each semilocal method, also from one random shake, which found nothing lower by over 0.02 eV. No other reconstruction was tried, whatever the real face does.", "method": {"r²SCAN+rVV10": "Plane-wave PAW in the DFT code, with a cutoff of 510 eV (the middle of a smooth one), 3 × 3 k-points centred on Γ, Gaussian smearing of 0.15 eV extrapolated to zero, and a dipole correction. Spin is collinear, with a free moment. Each site and saddle is converged to 0.03 eV/Å on DFT's own forces, and each saddle's DFT curvature along its path is negative or nearly zero, unless a doubt says otherwise. Forces had an SCF tolerance of 1e-6 eV an atom, which is looser than the default. Each energy had the default, and the program's search for lower electronic states.", "PBEsol": "Converged in the same way at its own lattice constant (-0.2%), with a cutoff of 420 eV. Its points began at r²SCAN+rVV10's, and it had no search of its own for other sites or paths.", "RPBE": "Converged in the same way at its own lattice constant (+1.1%), with a cutoff of 420 eV. Its points began at r²SCAN+rVV10's, and it had no search of its own for other sites or paths.", "search": "The learned potential PET-OMat-S v1.0.0, corrected to this case's 31 r²SCAN+rVV10 points, proposed the structures. From 6 unlike places it found 1 site and traced 2 paths between sites, and 1 exchange with one surface atom, of which DFT followed the lowest if it came within about 0.6 eV of the hops. Every energy here is DFT's, but which sites a saddle joins, and the stability of each point in other directions, rest on that corrected potential. An exchange that DFT didn't follow can still end far below the adatom's lowest site.", "left_out": "The energies have no zero-point or thermal part, and no spin–orbit coupling. The cell is neutral, and the surface has no defects but those named."}, "known_errors": ["No measurement on a strained, capped, alloyed or partly covered metal was compared. Against 87 measured barriers on flat faces, mostly of metals, r²SCAN+rVV10's median error is 26% (0.08 eV), more often too high than too low, which misses our mark of 20%. Between cases that share an adatom or a substrate and differ by over 0.1 eV, it has the right order in 169 of 186 pairs, with a mean error of 47% of the mean difference. The measurements have errors too, and those of different laboratories sometimes differ severalfold. On the 67 that all three have, the median errors are 25% in r²SCAN+rVV10, 26% in PBEsol and 19% in RPBE.", "Against 26 measured adsorption energies of metal atoms, nearly all on metals, r²SCAN+rVV10's median error is 26% (0.53 eV; always guessing the measured median gives 15%), and it binds too strongly in 21. That misses our mark of 10%.", "A harder search from other starts, begun on another potential, was made for 24 random cases of this sort. It changed none of 31 barriers by over 0.03 eV, and 2 more had a value in only one of the searches. Rearranged structures are only met by chance, and it met one over 0.1 eV below the usual search's lowest in 1 of those cases. In one its lowest site was 1.6 eV (20%) higher.", "In 15 random cases on flat metals, two more layers with a finer k-mesh and more vacuum changed barriers by a mean of 0.01 eV (2% of their mean size) and at most 0.03 eV, and adsorption energies by a mean of 0.04 eV (1% or less of their mean size) and at most 0.14 eV. In 1 case the larger cell gave no barrier. In one more the two cells' lowest sites were unlike structures, 2.8 eV apart.", "In 11 random cases on flat metals, a wider cell changed barriers by a mean of 0.01 eV (3% of their mean size) and at most 0.07 eV, and adsorption energies by a mean of 0.04 eV (1% of their mean size) and at most 0.11 eV. In one more the two cells' lowest sites were unlike structures, 1.1 eV apart."], "meanings": "An adsorption energy is from the clean slab and the free atom, and is negative where the atom binds. A barrier for hopping is the highest saddle on the lowest route that was found from the adatom's lowest site to a copy of it, less that site's energy. A structure counts as rearranged, and not as a site, if an atom of the slab has left its place, or if the adatom lies over 2 Å below where it would touch the slab from above (by covalent radii).", "energies_eV": {"barrier for hopping, in the easiest direction": {"r²SCAN+rVV10": 0.359, "PBEsol": 0.411, "RPBE": 0.337}, "adsorption energy": {"r²SCAN+rVV10": -3.61, "PBEsol": -4.013, "RPBE": -3.134}}, "agreement_between_methods": ["The barrier for hopping spans 0.074 eV among these 3 methods, or 20% of their mean size.", "The adsorption energy spans 0.879 eV among these 3 methods, or 25% of their mean size.", "They agree on the sign of each energy that more than one of them gives."], "rates_per_second": {"about": "At 25, 100, 250 and 400 °C, for crossing one copy of that saddle from the site that its barrier counts from, by transition-state theory with no tunnelling or recrossing. Every method takes r²SCAN+rVV10's prefactors, which treat the adatom alone, on a held slab, as a quantum harmonic oscillator. The prefactors haven't been checked against measurements, and an error of 0.1 eV in a barrier changes a rate 49-fold at 25 °C and 5.6-fold at 400 °C.", "hopping, in the easiest direction": {"prefactor": "2.4e12, 2.4e12, 2.4e12, 2.4e12 (from vibrations of 2.2, 3.5 and 5.6 THz at the site, and 3.3 and 5.5 THz across the saddle)", "r²SCAN+rVV10": "2.1e6, 3.4e7, 8.4e8, 4.9e9", "PBEsol": "2.7e5, 6.8e6, 2.6e8, 2.0e9", "RPBE": "4.9e6, 6.8e7, 1.4e9, 7.2e9", "fastest_over_slowest": "18, 10, 5.2, 3.6"}}, "routes_in_r²SCAN+rVV10": {"barrier for hopping, in the easiest direction": "Routes of this height span the whole plane. On the corrected potential one of them has 1 move, of 2.8 Å, and advances by (0.9, -2.7) Å."}, "sites_and_saddles_in_r²SCAN+rVV10": {"lowest site": {"place": "a long bridge (the lattice's own site)", "nearest_neighbours_A": "2 W at 2.60, 2 W at 3.01", "height_over_the_clean_slab's_outermost_atom_A": 1.99, "most_displaced_atom_of_the_slab": "W, by 0.04 Å", "adatom's_Bader_charge_e": 0.27, "adatom's_Hirshfeld_moment_muB": 4.3, "cell's_moment_muB": 3.79, "change_in_the_work_function_eV": -0.4, "atoms_around_the_adatom_A": "Mn 0.00 0.00 0.00; W 0.97 1.36 -1.99; W -0.96 -1.37 -1.99; W -1.87 1.32 -1.95; W 1.87 -1.33 -1.95; W 0.00 0.00 -4.10"}, "saddle of the hop": {"energy_over_the_lowest_site_eV": 0.359, "place": "a short bridge", "nearest_neighbours_A": "2 W at 2.57", "height_over_the_clean_slab's_outermost_atom_A": 2.1, "most_displaced_atom_of_the_slab": "W, by 0.07 Å", "adatom's_Bader_charge_e": 0.29, "adatom's_Hirshfeld_moment_muB": 4.35, "cell's_moment_muB": 3.76, "change_in_the_work_function_eV": -0.46, "adatom's_rough_share_of_the_motion_along_the_path": 0.99, "atoms_around_the_adatom_A": "Mn 0.00 0.00 0.00; W 1.48 0.03 -2.11; W -1.48 -0.02 -2.11; W -0.47 -2.63 -2.07; W 0.46 2.64 -2.07; W 2.35 -2.64 -2.08; W -2.35 2.65 -2.08"}}, "clean_surface": {"work_function_eV": {"r²SCAN+rVV10": 4.85, "PBEsol": 4.8, "RPBE": 4.55}, "top_layer's_d_band_centre_from_the_Fermi_level_eV": {"r²SCAN+rVV10": {"W": 0.07}}}, "free_atom": {"moment_muB": {"r²SCAN+rVV10": 5.0, "PBEsol": 5.0, "RPBE": 5.0}}, "notes_on_the_results": {"doubts": ["The methods give the adatom unlike spins at its lowest site, with 4.3 μB in r²SCAN+rVV10, 3.3 μB in PBEsol and 3.9 μB in RPBE."]}, "run_times": ["r²SCAN+rVV10 relaxation of a bulk metal in the DFT code (1 atoms): 9 s on 8 vCPUs (AMD EPYC).", "r²SCAN+rVV10 relaxation of a clean slab (64 atoms): 387 s on 16 vCPUs (AMD EPYC).", "search for sites and paths on the learned potential PET-OMat-S v1.0.0 (65 atoms): 128 s on 8 vCPUs (AMD EPYC).", "r²SCAN+rVV10 single points that steer the search in the DFT code, 3 runs (65 atoms): 11 to 20 s each on one H100.", "search for sites and paths on the learned potential PET-OMat-S v1.0.0, corrected to the DFT points so far, 4 runs (65 atoms): 106 to 211 s each on 8 vCPUs (AMD EPYC, Intel Xeon).", "r²SCAN+rVV10 points that settle a minimum, and its search for lower states, in the DFT code, 3 runs (65 atoms): 51 to 87 s each on one H100.", "r²SCAN+rVV10 points that settle a saddle, and its search for lower states, in the DFT code (65 atoms): 159 s on one H100.", "r²SCAN+rVV10 single point of a clean slab, with the search for lower states, in the DFT code (64 atoms): 1,008 s on 16 vCPUs (AMD EPYC 9755).", "r²SCAN+rVV10 states of a free atom in the DFT code (1 atoms): 39 s on 8 vCPUs (AMD EPYC).", "r²SCAN+rVV10 single points for the adatom's vibrations in the DFT code, 2 runs (65 atoms): 35 to 41 s each on one H100.", "PBEsol relaxation of a bulk metal in the DFT code (1 atoms): 8 s on 8 vCPUs (AMD EPYC).", "PBEsol relaxation of a clean slab, 2 runs (64 atoms): 20 to 214 s each on 16 vCPUs (AMD EPYC).", "PBEsol single point of a clean slab, with the search for lower states, in the DFT code (64 atoms): 203 s on 16 vCPUs (AMD EPYC).", "PBEsol states of a free atom in the DFT code (1 atoms): 10 s on 8 vCPUs (AMD EPYC).", "PBEsol points that settle a saddle, and its search for lower states, in the DFT code (65 atoms): 108 s on one H100.", "PBEsol points that settle a minimum, and its search for lower states, in the DFT code (65 atoms): 47 s on one H100.", "RPBE relaxation of a bulk metal in the DFT code (1 atoms): 7 s on 8 vCPUs (AMD EPYC).", "RPBE relaxation of a clean slab, 2 runs (64 atoms): 21 to 214 s each on 16 vCPUs (AMD EPYC).", "RPBE single point of a clean slab, with the search for lower states, in the DFT code (64 atoms): 213 s on 16 vCPUs (AMD EPYC).", "RPBE states of a free atom in the DFT code (1 atoms): 13 s on 8 vCPUs (AMD EPYC).", "RPBE points that settle a saddle, and its search for lower states, in the DFT code (65 atoms): 114 s on one H100.", "RPBE points that settle a minimum, and its search for lower states, in the DFT code (65 atoms): 43 s on one H100."]}